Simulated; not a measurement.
{"material": "amorphous Hf₆₂La₂₂Si₁₆ oxynitride with 19% N", "family": "amorphous high-κ oxides", "design": {"base": "Hf", "second": "La", "second_percent": 22, "third": "Si", "third_percent": 16, "fourth": null, "fourth_percent": 0, "nitrogen": 19}, "nominal_atomic_percent": {"Hf": 22.74, "La": 8.07, "N": 12.03, "O": 51.29, "Si": 5.87}, "method": "One cell of this glass, which learned potentials quenched from the melt and DFT then relaxed. One cell's values scatter about the glass's. Springs kept the hot anions from pairing. So fast a quench leaves more disorder than a real glass has, and the composition may really crystallise or unmix. VASP then calculated the cells in r²SCAN+rVV10 at one k-point, without spin. A cell counts as relaxed if no force is over 0.15 eV/Å. A learned potential proposes how the ions follow a strain or a field, and directions in which it slides are pinned. That can leave one cell's modulus a fifth too high. The moduli are Voigt's averages, an upper bound. Neighbours are counted within 1.32 times the cation's usual distance to its three nearest anions, and their means are over the cations. The mean bond length averages each kind of bond's median. The formation energy is from the elements' crystals and molecules, whose runs had their own cutoff and k-meshes, with no correction. The electrons' responses are plain r²SCAN's. The spectrum is of independent electrons on a finer mesh, with the empty bands raised by HSE06's shift. Tauc's line is fitted where α is 30,000 to 200,000 per cm, and no gap is given where it ends well below the cells' lowest transitions. The index is at 633 nm, from ε∞ in a finite field, with that spectrum's dispersion.", "check_against_measurements": {"summary": "Against measurements on dense films and bulk glasses of oxides and oxynitrides, this method's mean error, and its root-mean-square error in a change, were: density 1% low and 5% (45 cases); Young's modulus 18% low and 21% (29 cases); index 1% high and 3% (34 cases); dielectric constant κ 3% low and 37% (76 cases); Tauc gap 13% low and 23% (31 cases, and 1 with no value). Over amorphous materials of all sorts, they were 1% high and 2% for 50 bond lengths, and 1% high and 13% for 53 coordination numbers. No formation energy or thermal conductivity was compared.", "properties": {"density": {"bar": "met", "least_change_taken_as_resolved": "12%"}, "Young's modulus": {"bar": "missed, with an error in a change of 21% (23% among films), against a bar of 11% and 64% for predicting no change", "least_change_taken_as_resolved": "26%"}, "refractive index": {"bar": "missed, with an error in a change of 4.1% among films, against a bar of 3.5% and 19% for predicting no change", "least_change_taken_as_resolved": "7%"}, "dielectric constant κ": {"bar": "missed, with an error in a change of 37% (45% among films), against a bar of 15% and 90% for predicting no change", "least_change_taken_as_resolved": "57%"}, "Tauc gap": {"bar": "missed, with an error in a change of 23%, against a bar of 9% and 39% for predicting no change", "least_change_taken_as_resolved": "26%"}, "mean bond length": {"bar": "missed, with an error in a change of 2.7% among films, against a bar of 2% and 22% for predicting no change", "least_change_taken_as_resolved": "4%"}, "mean coordination number": {"bar": "missed, with an error in a change of 13% (15% among films), against a bar of 10% and 69% for predicting no change", "least_change_taken_as_resolved": "17%"}}}, "atoms_in_the_cell": {"Hf": 23, "La": 8, "N": 12, "O": 52, "Si": 6}, "density_g_per_cm3": 7.795, "youngs_modulus_gpa": 113.445, "mean_coordination": 5.919, "mean_bond_length_angstrom": 2.161, "formation_energy_ev_per_atom": -3.21, "static_dielectric_constant": 23.606, "refractive_index": 2.136, "tauc_gap_ev": 3.864, "bulk_modulus_gpa": 113.431, "shear_modulus_gpa": 42.542, "electronic_dielectric_constant": 4.387, "hse06_gap_between_levels_at_gamma_ev": 3.851, "failures": [], "structure_from_the_learned_potential": {"cubic_cell_side_angstrom": 11.122, "positions_angstrom": {"Hf": [[3.355, 6.897, 5.61], [7.033, 0.172, 5.108], [7.126, 0.007, 1.297], [7.73, 8.079, 0.618], [9.405, 3.776, 7.846], [6.421, 10.745, 8.958], [4.517, 7.391, 2.678], [8.56, 7.614, 8.197], [9.143, 5.502, 10.613], [4.243, 1.385, 2.005], [3.16, 4.246, 3.583], [8.105, 5.395, 2.521], [1.712, 2.425, 7.432], [1.311, 8.998, 4.169], [8.574, 2.941, 4.734], [9.995, 0.49, 2.318], [8.809, 8.513, 3.738], [3.896, 2.157, 10.043], [5.452, 7.491, 8.176], [1.736, 1.024, 4.596], [1.869, 10.455, 1.427], [7.158, 2.754, 10.843], [6.603, 5.749, 5.51]], "La": [[5.247, 5.469, 0.095], [1.926, 5.315, 9.208], [5.322, 2.98, 7.158], [9.856, 11.109, 7.017], [3.163, 10.506, 7.407], [0.688, 2.442, 10.99], [0.334, 6.466, 2.131], [0.02, 9.115, 10.326]], "N": [[8.508, 9.628, 1.981], [3.457, 10.678, 2.785], [9.237, 6.765, 1.392], [5.609, 1.397, 0.395], [7.092, 4.349, 3.948], [2.804, 7.747, 3.744], [8.714, 1.118, 3.749], [0.641, 10.853, 3.214], [6.526, 2.125, 5.141], [7.576, 4.458, 0.747], [9.737, 4.347, 3.4], [8.679, 1.152, 0.525]], "O": [[4.725, 9.335, 9.354], [4.734, 4.002, 5.036], [4.945, 5.832, 7.032], [6.494, 6.842, 1.682], [4.044, 8.323, 6.963], [6.669, 6.82, 9.893], [5.074, 6.655, 4.513], [1.058, 8.624, 1.548], [0.795, 7.282, 8.703], [4.277, 8.055, 0.735], [2.451, 9.458, 10.593], [2.814, 1.158, 0.558], [3.748, 7.03, 9.599], [5.905, 0.355, 2.985], [9.106, 7.732, 10.177], [2.859, 3.752, 10.804], [0.21, 0.06, 0.452], [2.45, 5.189, 5.178], [10.937, 2.306, 2.018], [7.176, 0.152, 7.075], [11.045, 5.017, 10.908], [5.689, 8.988, 3.101], [8.503, 9.803, 5.156], [5.565, 3.465, 9.756], [1.28, 4.361, 2.668], [10.059, 8.401, 7.148], [7.641, 1.256, 9.337], [7.803, 4.31, 6.591], [3.121, 1.721, 6.136], [9.347, 10.433, 9.42], [3.877, 5.497, 2.161], [0.704, 0.961, 6.476], [7.867, 6.835, 4.206], [0.888, 9.733, 8.008], [7.167, 7.007, 6.943], [7.003, 8.964, 8.282], [8.601, 3.689, 9.646], [6.877, 9.865, 10.913], [2.124, 1.404, 9.082], [2.806, 2.239, 3.308], [1.384, 7.833, 6.095], [10.696, 7.976, 3.907], [9.355, 2.269, 6.508], [4.837, 0.906, 8.57], [2.214, 10.291, 5.363], [5.068, 3.111, 2.703], [0.375, 3.899, 7.944], [3.278, 3.555, 8.201], [9.345, 5.78, 8.491], [5.114, 10.5, 5.181], [0.432, 2.638, 4.546], [10.259, 1.705, 9.253]], "Si": [[5.862, 3.256, 4.11], [0.012, 3.442, 3.207], [4.864, 10.263, 3.604], [9.111, 0.817, 10.0], [0.56, 8.242, 7.424], [3.759, 8.519, 10.409]]}}, "structure_relaxed_by_dft": {"cubic_cell_side_angstrom": 11.08, "positions_angstrom": {"Hf": [[3.329, 6.847, 5.629], [7.027, 0.142, 5.065], [7.076, 0.012, 1.282], [7.649, 8.047, 0.575], [9.353, 3.761, 7.864], [6.439, 10.706, 8.895], [4.485, 7.417, 2.663], [8.462, 7.594, 8.17], [9.186, 5.504, 10.614], [4.203, 1.395, 2.005], [3.19, 4.253, 3.569], [8.084, 5.387, 2.519], [1.748, 2.482, 7.379], [1.285, 8.941, 4.219], [8.598, 2.927, 4.715], [9.958, 0.441, 2.3], [8.765, 8.444, 3.685], [3.92, 2.165, 10.012], [5.376, 7.48, 8.138], [1.767, 1.0, 4.596], [1.871, 10.378, 1.399], [7.187, 2.764, 10.805], [6.523, 5.695, 5.479]], "La": [[5.216, 5.432, 0.106], [1.953, 5.313, 9.234], [5.364, 2.892, 7.123], [9.847, 11.065, 6.976], [3.081, 10.492, 7.474], [0.659, 2.386, 10.877], [0.39, 6.417, 2.128], [11.056, 9.069, 10.289]], "N": [[8.466, 9.612, 1.947], [3.446, 10.644, 2.778], [9.204, 6.794, 1.411], [5.589, 1.425, 0.398], [7.108, 4.321, 3.943], [2.739, 7.7, 3.711], [8.692, 1.124, 3.731], [0.654, 10.766, 3.191], [6.526, 2.096, 5.098], [7.561, 4.514, 0.698], [9.727, 4.325, 3.353], [8.646, 1.124, 0.495]], "O": [[4.722, 9.329, 9.296], [4.796, 4.035, 5.027], [4.79, 5.852, 6.992], [6.438, 6.832, 1.691], [3.943, 8.314, 6.961], [6.572, 6.922, 9.893], [5.016, 6.648, 4.489], [1.036, 8.54, 1.351], [0.741, 7.228, 8.691], [4.229, 8.191, 0.767], [2.423, 9.506, 10.443], [2.788, 1.141, 0.561], [3.705, 7.036, 9.619], [5.88, 0.382, 2.985], [9.055, 7.677, 10.134], [2.939, 3.755, 10.812], [0.197, 0.034, 0.451], [2.438, 5.115, 5.192], [10.906, 2.271, 1.958], [7.209, 0.191, 7.025], [0.033, 5.101, 10.94], [5.702, 8.977, 3.149], [8.537, 9.771, 5.092], [5.615, 3.468, 9.703], [1.319, 4.306, 2.667], [9.968, 8.296, 7.08], [7.615, 1.333, 9.253], [7.677, 4.224, 6.648], [3.157, 1.739, 6.106], [9.122, 10.324, 9.324], [3.841, 5.532, 2.122], [0.77, 0.964, 6.476], [7.797, 6.799, 4.215], [0.793, 9.68, 7.954], [7.078, 6.872, 6.978], [6.918, 8.941, 8.124], [8.849, 3.584, 9.772], [6.816, 9.844, 10.85], [2.138, 1.431, 9.036], [2.832, 2.245, 3.345], [1.345, 7.756, 6.085], [10.643, 7.917, 3.867], [9.387, 2.283, 6.491], [4.844, 0.895, 8.54], [2.225, 10.234, 5.372], [5.054, 3.145, 2.674], [0.368, 3.883, 8.008], [3.299, 3.555, 8.196], [9.212, 5.729, 8.488], [5.093, 10.487, 5.201], [0.395, 2.556, 4.493], [10.277, 1.509, 9.161]], "Si": [[5.876, 3.233, 4.076], [0.03, 3.395, 3.154], [4.839, 10.253, 3.622], [9.041, 0.77, 9.928], [0.499, 8.168, 7.397], [3.735, 8.554, 10.362]]}}, "run_times": ["melt and quench on the learned potential PET-MAD-S 1.6 (with VASP's single points, to correct its pressure), 6 runs (98 to 101 atoms): 7,176 to 8,867 s each on 4 vCPUs (AMD EPYC).", "r²SCAN+rVV10 relaxation in VASP, 6 runs (98 to 101 atoms): 547 to 1,857 s each on 16 vCPUs (AMD EPYC).", "r²SCAN response to a field in VASP, 4 runs (98 to 101 atoms): 2,549 to 3,734 s each on 16 vCPUs (AMD EPYC).", "r²SCAN+rVV10 force constants in VASP, 4 runs (98 to 101 atoms): 803 to 2,036 s each on 16 vCPUs (AMD EPYC).", "r²SCAN+rVV10 elastic constants in VASP, 6 runs (98 to 101 atoms): 1,294 to 6,812 s each on 16 vCPUs (AMD EPYC, Intel Xeon).", "HSE06 levels in VASP, 4 runs (98 to 101 atoms): 208 to 541 s each on 16 vCPUs (AMD EPYC, Intel Xeon).", "r²SCAN optical spectrum in VASP, 4 runs (98 to 101 atoms): 842 to 1,251 s each on 16 vCPUs (AMD EPYC)."]}